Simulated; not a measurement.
{"formula": "LiSmCu2P2", "space_group": "P-3m1", "property": "vacancy", "of": {"defect": "Cu vacancy", "charge": 0}, "method": {"name": "r²SCAN supercell, relaxed in a fixed cell", "program": "our DFT code", "known_error": "In 25 pure metals the vacancy's energy was 0.3 eV from the measured one on average and up to 1.1 eV off; no alloy or metallic compound was checked, and of magnetic compounds only two oxides, whose O vacancies were 0.3 and 0.9 eV too high."}, "notes": ["It is in a supercell of 54 atoms that repeats every 9.6 Å.", "The 4f electrons of Sm are held in the core, so their moments are left out, and their number can't change beside a vacancy.", "In the compound the chemical potential of Cu is at most its element's, and wherever it is lower, the vacancy costs less by as much.", "The remaining notes are on the crystal's structure and ground state.", "Sm is calculated as trivalent, with its 4f electrons held in the core, so their moment and levels are left out. Its PAW file is pslibrary's, regenerated with an added f projector that was set by agreement with VASP."], "structure": {"cell": {"a": 3.991, "c": 6.677}, "sites": [["Li", "1a", 0, 0, 0], ["Sm", "1b", 0, 0, 0.5], ["Cu", "2d", "1/3", "2/3", 0.1643], ["P", "2d", "1/3", "2/3", 0.769]], "relaxed_in": "r²SCAN", "starting_structure": "a calculated one from the Materials Project"}, "values": {"formation_energy_with_its_atom_put_in_its_element_eV": 0.25, "the_same_with_no_atom_moved_eV": 0.54, "element_as": "fcc Cu (space group Fm-3m)", "change_of_net_moment_without_4f_moments_muB": 0.0}, "ground_state": {"method": "r²SCAN", "program": "our DFT code", "energy_above_hull_meV_per_atom": 0, "magnetic_order_without_4f_moments": "none"}, "notes_on_the_results": {"notes": ["Relaxing moves the nearest atoms: 4 P by 0.04 Å outwards on average; 3 Li by 0.40 Å inwards. The distances that shorten by 0.4 Å or more, to under 3.6 Å, are 3 Li–Li from 3.99 to 3.36 Å.", "A learned potential (PET-OMat) gave DFT its first guess, and found no other low minimum by pushing the atoms around this vacancy. From the undistorted crystal, DFT reached the same energy."]}, "run_times": {"this_property": ["The learned potential PET-OMat, relaxations of a supercell with a vacancy (53 atoms, 1 defect position): 22 s on 16 vCPUs (AMD EPYC).", "Our DFT code, r²SCAN relaxation in a fixed cell, 3 runs (3×3×3 k-mesh): from 20 s (53 atoms, 6 steps) to 40 s (54 atoms, 5 steps) on 16 vCPUs, summing to 91 s.", "Our DFT code, r²SCAN single point, 7 runs: from 12 s (53 atoms, 3×3×3 k-mesh) to 62 s (53 atoms, 175 k-points) on 16 vCPUs, summing to 3.5 min.", "Our DFT code, r²SCAN single point (6 atoms, 243 k-points): 12 s on 4 vCPUs (Intel Xeon).", "Together these used 86 vCPU-minutes.", "Its runs, timed or not, include those on the perfect crystal, but not any shared ones behind its element's energy."]}}